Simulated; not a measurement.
{"formula": "Ti3NiPd3", "space_group": "C2/m", "property": "relaxed structure and formation energy", "method": {"name": "r²SCAN", "program": "dft", "known_error": "On alloys and other crystals with few anions or none in our tests, it missed measured formation enthalpies by 0.05 eV per atom and volumes by 1.5% on average. Its competing phases and elements may have used any of our builds. Put on one zero, their energies agreed within 0.13 meV per atom in nine of ten, but about one magnetic run in fifty ended in another state."}, "notes": ["A learned potential took the relaxation's first steps, and DFT finished it. No distortion of lower symmetry was looked for, except any that an order of spins or orbitals brings, so the crystal may be unstable against one.", "The hull is built from a list of measured and predicted phases of these elements, in the same method. Most of those were relaxed by a learned potential and then loosely by DFT, which in a few left the potential's cell as it was.", "In our tests the cohesive energies of 22 transition metals missed by 0.4 eV per atom on average, and a compound carries its elements' errors in proportion.", "The states at the Fermi level are averaged over about 0.1 eV.", "A label such as Ti1 counts that element's sites, in the structure's order.", "The formation energy is relative to ω-Ti (lower in r²SCAN than its usual form), ferromagnetic fcc Ni and fcc Pd (ferromagnetic in r²SCAN, unlike the real metal; the moments lower that metal by about 10 meV per Pd atom).", "Our list of phases has no other structure of this formula, so none was compared."], "caution": "Some of these results are doubtful; see the notes after them.", "values": {"formation_energy_eV_per_atom": -0.465, "energy_above_hull_meV_per_atom": 91, "cohesive_energy_eV_per_atom": 4.89, "band_gap_eV": 0.0, "states_at_fermi_level_per_eV_per_atom": 0.78, "unenhanced_sommerfeld_coefficient_mJ_per_K2_per_mol_of_atoms": 1.83, "density_g_per_cm3": 8.24, "volume_Å3_per_atom": 15.02, "magnetic_order": "ferromagnetic", "kind_of_order_is_decided_in_this_method": false, "net_moment_μB_per_formula_unit": 0.5, "dimensions_of_bonding": 3, "is_polar": false, "nearest_neighbours_Å": {"Ti–Ni": 2.44, "Ni–Pd": 2.52, "Ti–Pd": 2.57}, "neighbours": {"Ti1": "2 Ni at 2.55 and 3.11 Å, 5 Pd (2 at 2.57 and 3 at 2.68 Å) and 7 Ti (1 at 2.58, 4 at 3.17 and 2 at 3.19 Å)", "Ti2": "2 Ni at 2.44 and 2.76 Å, 6 Pd at 2.58 to 3.08 Å and 6 Ti at 2.99 to 3.24 Å", "Ni": "6 Ti (5 at 2.44 to 2.76 and 1 at 3.11 Å) and 5 Pd (1 at 2.52, 2 at 2.62 and 2 at 2.64 Å)", "Pd1": "4 Ti (2 at 2.58 and 2 at 2.74 Å), 2 Ni at 2.64 Å and 5 Pd (1 at 2.79, 2 at 2.86 and 2 at 2.92 Å)", "Pd2": "8 Ti (6 at 2.57 to 2.68 and 2 at 3.08 Å), 2 Ni at 2.62 Å and 2 Pd at 3.16 Å", "Pd3": "1 Ni at 2.52 Å, 5 Ti (3 at 2.68 and 2 at 2.87 Å) and 5 Pd (1 at 2.69, 2 at 2.86 and 2 at 2.92 Å)"}, "lowest_mixture_of_other_formulas": [{"formula": "Ti2Pd3", "space_group": "Cmcm", "share_of_atoms": 0.536, "formation_energy_eV_per_atom": -0.616, "structure_is_from": "the Materials Project"}, {"formula": "Ti2Ni2Pd", "space_group": "P4/mbm", "share_of_atoms": 0.357, "formation_energy_eV_per_atom": -0.498, "structure_is_from": "Alexandria"}, {"formula": "Ti2Pd", "space_group": "I4/mmm", "share_of_atoms": 0.107, "formation_energy_eV_per_atom": -0.453, "structure_is_from": "the Materials Project"}], "energy_above_that_mixture_meV_per_atom": 91}, "structure": {"cell": {"a": 6.159, "b": 7.981, "c": 8.563, "beta": 92.62}, "sites": [["Ti", "4i", 0.1865, 0, 0.437], ["Ti", "8j", 0.1808, 0.1876, 0.766], ["Ni", "4i", 0.4894, 0, 0.7378], ["Pd", "4g", 0, 0.3253, 0], ["Pd", "4h", 0, 0.2944, 0.5], ["Pd", "4i", 0.1405, 0, 0.1246]], "relaxed_in": "r²SCAN", "before_relaxation": {"source": "a calculated one from the Alexandria database", "space_group": "C2/m", "cell": {"a": 6.245, "b": 8.008, "c": 8.622, "beta": 92.47}, "sites": [["Ti", "4i", 0.1857, 0, 0.4351], ["Ti", "8j", 0.1806, 0.1862, 0.7648], ["Ni", "4i", 0.4928, 0, 0.7381], ["Pd", "4g", 0, 0.324, 0], ["Pd", "4h", 0, 0.2941, 0.5], ["Pd", "4i", 0.1405, 0, 0.1241]]}}, "notes_on_the_results": {"notes": ["The magnetic order is undecided, since the lowest states are too close to rank with confidence. DFT often gives a metal weak moments that the real one lacks, so this one's may not be real."]}, "run_times": {"relaxation_and_ground_state": ["The learned potential PET-OMat, first guess at the structure, which DFT may not use (14 atoms): 8 s on 4 vCPUs (Intel Xeon).", "r²SCAN single point, 2 runs (14 atoms): 9 s (144 k-points, light settings) and 33 s (48 k-points, spin-polarised) on 4 vCPUs.", "r²SCAN single point, 16 runs (spin-polarised): from 10 s (14 atoms, 144 k-points, light settings) to 3.2 min (28 atoms, 256 k-points) on 16 vCPUs, summing to 18 min.", "r²SCAN relaxation (14 atoms, 192 k-points, spin-polarised, 7 steps): 64 s on 16 vCPUs (Intel Xeon).", "r²SCAN single point with band energies (14 atoms, 512 k-points, bands at 298 k-points, spin-polarised): 99 s on 16 vCPUs (Intel Xeon).", "Together these used 5.6 vCPU-hours."]}}